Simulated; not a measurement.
{"fragment": "Al(N(CH3)2)Cp", "formula": "AlC7H11N", "abbreviations": {"Cp": "cyclopentadienyl, C5H5"}, "face": "RuAl(100)", "about": "Part of a network of reactions for the thermal atomic layer deposition of RuAl on itself. The slab was cut from the crystal at rev-vdW-DF2's lattice (a = 2.993 Å), and is 8.8 Å thick, with its lowest 57% of atoms held and Al outermost. In rev-vdW-DF2 it had the lowest surface energy of 8 endings of 5 low-index faces that aren't polar, each in its smallest cell, at chemical potentials midway between those of the film's equilibria with its two neighbouring solids. In rev-vdW-DF2's tests of this slab with Cl, CO and an adatom, a finer k-mesh than the energies' moved an energy of adsorption by up to 0.02 eV (0.9%), a wider cell (where the site was the same) by 0.02 eV (0.9%), and more held layers by 0.02 eV (1.2%), where the percentages are of those energies' mean size.", "method": "Plane-wave PAW DFT. rev-vdW-DF2 made the structures and vibrations, from starts that learned potentials proposed, and r²SCAN+rVV10, optB88-vdW and RPBE are single points on those structures. optB88-vdW is close kin to rev-vdW-DF2, so their agreement shows little, and RPBE has no dispersion, so it binds large fragments too weakly. A star marks what is adsorbed. Each fragment is alone in its cell on a clean face, where a film that grows is crowded and rough. Energies are electronic, with no zero-point energy unless they say so. The slab is Al48Ru36, with its lowest 48 atoms held, in a cell of 1.07 nm² by 27.5 Å, with a dipole correction. Its k-mesh is 2×2 shifted for structures and 3×3 for energies, which are extrapolated from a Gaussian smearing of 0.2 eV. Each energy had a search for lower electronic states. rev-vdW-DF2's also tested for a magnet, and the other methods have spin only where it found one. Free molecules and solids were relaxed in rev-vdW-DF2 too, in cells and meshes of their own, and each method has one cutoff for them and the slab. Atoms count as bonded within 1.22 times the sum of their covalent radii plus 0.1 Å, and hollows of different stacking aren't told apart. Wavenumbers are with the slab held still, so by the reduced mass the stretch of a bond to one of its atoms is too low, by up to about half where that atom is much the lighter.", "search": "The learned potential PET-MAD relaxed 112 starts, which were made by docking it at random sites. It then tried 96 changes to the lowest. Another learned potential relaxed 144 more starts. DFT relaxed 5 of the proposed structures.", "known_errors": ["Against 9 binding energies of H, O and small molecules on Ru, Rh and Ir, derived from measurements, the mean absolute error was 0.33 eV (29% of the mean size) in rev-vdW-DF2, 0.49 (43%) in r²SCAN+rVV10, 0.33 (29%) in optB88-vdW and 0.29 (25%) in RPBE. In rev-vdW-DF2, all of them were too strong. RPBE's error is mostly that of NH₃ and two alkanes, which it binds too weakly or not at all. In rev-vdW-DF2, 7 differences between them of over 0.2 eV (0.61 on average) were 25% off, and 100% had the right sign. So rev-vdW-DF2 missed our pass mark (0.2 eV and 25%, with differences under 50% off and 85% right in sign). Trends between faces are barely tested. No measured case had a halogen, a precursor or a large ligand, or was on Mo or a compound.", "In all 26 whole reactions that were checked against tabulated enthalpies (of metal halides, carbonyls and RuO₄), all four methods put the way from the gaseous precursor to the film too far uphill, by a mean 1.6 to 1.9 eV a molecule (47% to 57% of the mean size). Their spread doesn't show this error, and how it's shared among the steps is unknown.", "A random 75 early fragments were searched again, about three times as hard and from another seed. In rev-vdW-DF2 that found a state over 0.1 eV lower (3% of a mean formation energy) in 6 of them, by at most 0.8 eV. The larger ones among them had had about 50 to 65 starts on PET-MAD, where later ones have 112."], "first_starts_that_became_something_else_on_PET-MAD": {"Al(N(CH3)2)* + (Cp)*": 3, "Al(cyclo[CCHCHCHCH])(N(CH3)2)* + H*": 1}, "formation_energy_eV": {"reaction": "Al(solid) + 7 CH4(g) + NH3(g) → Al(N(CH3)2)(Cp)* + 10 H2(g)", "rev-vdW-DF2": 5.83, "r²SCAN+rVV10": 6.77, "optB88-vdW": 5.55, "RPBE": 8.24, "range": "2.69 eV, 41% of their mean size (1.22 eV without RPBE)", "signs": "agree"}, "in_rev-vdW-DF2": {"bonded": "Al to 4 Al and 1 Ru; N to 1 Al", "bonds_to_the_slab_Å": {"Al1–Ru(s)": [2.41], "Al1–Al(s)": [2.66, 2.88, 2.88, 2.99], "N6–Al(s)": [2.05]}, "own_bonds_Å": {"Al1–N6": 1.97, "C2–N6": 1.47, "N6–C7": 1.47, "Al1–C11": 2.21, "Al1–C13": 2.21, "C11–C13": 1.46, "C13–C15": 1.41, "C15–C17": 1.41, "C11–C19": 1.41, "C17–C19": 1.41}, "bader_charge_e": 0.14, "bader_charges_e": {"Al1": 1.88, "C2": 0.3, "N6": -1.49, "C7": 0.3, "C11": -0.34, "C13": -0.34, "C15": -0.07, "C17": -0.18, "C19": -0.07}, "work_function_eV": {"clean": 3.36, "with_it": 2.94}, "d_band_centre_of_the_bonded_atoms_when_clean_eV": -1.24, "largest_move_of_a_slab_atom_Å": 0.63, "poses_and_their_eV_above_it_on_the_structures_mesh": [["Al to 4 Al and 1 Ru; N to 1 Al", 0.0], ["Al to 4 Al and 1 Ru; N to 1 Al; C to 1 Al", 0.47]], "structure_Å": "Al1 0.00 0.00 1.77; C2 -2.61 0.70 2.93; H3 -2.38 1.68 2.48; H4 -2.37 0.73 4.01; H5 -3.71 0.54 2.84; N6 -1.87 -0.37 2.25; C7 -2.15 -1.64 2.93; H8 -1.56 -2.46 2.49; H9 -3.22 -1.91 2.84; H10 -1.92 -1.57 4.01; C11 1.03 -0.55 3.65; H12 0.42 -1.32 4.11; C13 0.75 0.88 3.65; H14 -0.11 1.36 4.11; C15 1.91 1.54 3.17; H16 2.01 2.61 3.02; C17 2.88 0.56 2.85; H18 3.89 0.76 2.51; C19 2.35 -0.71 3.17; H20 2.85 -1.67 3.02; Ru(s) 0.19 0.04 -0.63; Al(s) 0.64 -2.22 0.07; Al(s) -0.26 2.30 0.07; Al(s) 2.45 0.50 0.13; Al(s) -2.12 -0.43 0.21"}, "run_times": ["a search for a fragment's poses with the learned potential PET-MAD (104 atoms): 627 s on 16 vCPUs (AMD EPYC).", "relaxations with a learned potential, and not DFT (104 atoms): 33 s on one shared H100.", "rev-vdW-DF2 relaxation of a slab, 6 runs (84 to 104 atoms): 28 to 579 s each on 16 vCPUs (AMD EPYC, Intel Xeon).", "rev-vdW-DF2 single point on a slab, with a search for lower electronic states, 3 runs (84 to 104 atoms): 16 to 395 s each on 16 vCPUs (AMD EPYC, Intel Xeon).", "r²SCAN+rVV10 single point on a slab, with a search for lower electronic states, 2 runs (84 to 104 atoms): 105 to 126 s each on 16 vCPUs (AMD EPYC).", "optB88-vdW single point on a slab, with a search for lower electronic states, 2 runs (84 to 104 atoms): 30 to 70 s each on 16 vCPUs (AMD EPYC).", "RPBE single point on a slab, with a search for lower electronic states, 2 runs (84 to 104 atoms): 25 to 31 s each on 16 vCPUs (AMD EPYC).", "rev-vdW-DF2 force constants of an adsorbate by finite differences in the DFT code, 4 runs (104 atoms): 380 to 542 s each on 16 vCPUs (AMD EPYC, Intel Xeon)."]}